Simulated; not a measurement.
{"formula": "C2H6N8O3", "space_group": "P-1", "property": "effective masses", "method": {"name": "r²SCAN+rVV10 without spin–orbit coupling or phonons, as the bare bands' conductivity masses, averaged over each edge's carriers at 300 K", "program": "The DFT code and BoltzTraP2 26.3.1"}, "notes": ["A carrier's mass is the harmonic mean over directions.", "The distance to the next band is the least at one k-point, among the states within 0.1 eV of the edge.", "Values are capped at 50 mₑ. A heavier mass is only rough, and the interpolation's noise can make it far too light.", "Coordinates of k are in the reciprocal axes of the conventional cell.", "The remaining notes are on the crystal's structure and ground state.", "In a crystal of molecules, the gap in r²SCAN+rVV10 was typically 35 to 45% narrower than by G₀W₀ in our tests."], "values": {"electron_mass_mₑ": 6.5, "electron_masses_by_direction_mₑ": {"at 16° from c": 3.5, "at 17° from a": 7.3, "at 5° from the normal to the ac plane": 24}, "electron_density_of_states_mass_mₑ": 6.5, "effective_density_of_conduction_states_at_300_K_per_cm3": 4.1e+20, "conduction_bottom_at": "zone-boundary point k = (0, 0, 0.5)", "distance_to_the_next_conduction_band_eV": 0.09, "hole_mass_mₑ": 4.9, "hole_masses_by_direction_mₑ": {"at 2° from a": 2.2, "at 2° from c": 6.5, "normal to the ac plane": "over 50"}, "hole_density_of_states_mass_mₑ": 6.5, "effective_density_of_valence_states_at_300_K_per_cm3": 4.2e+20, "valence_top_at": "Γ", "distance_to_the_next_valence_band_eV": 0.4}, "structure": {"cell": {"a": 5.876, "b": 7.514, "c": 8.205, "alpha": 79.47, "beta": 89.37, "gamma": 82.94}, "sites": [["C", "2i", 0.244, 0.0259, 0.3303], ["C", "2i", 0.2581, 0.5369, 0.8147], ["H", "2i", 0.2188, 0.2692, 0.8464], ["H", "2i", 0.2286, 0.3531, 0.0283], ["H", "2i", 0.2561, 0.4524, 0.5917], ["H", "2i", 0.2469, 0.6678, 0.012], ["H", "2i", 0.2891, 0.804, 0.8249], ["H", "2i", 0.2884, 0.6805, 0.5829], ["O", "2i", 0.2443, 1.0009, 0.0585], ["O", "2i", 0.2498, 0.0779, 0.7178], ["O", "2i", 0.2642, 0.7535, 0.246], ["N", "2i", 0.2103, 0.3789, 0.9033], ["N", "2i", 0.2278, 0.2492, 0.4537], ["N", "2i", 0.2284, 0.2064, 0.3041], ["N", "2i", 0.2438, 0.0901, 0.5624], ["N", "2i", 0.2511, 0.9203, 0.2022], ["N", "2i", 0.2546, 0.9461, 0.4895], ["N", "2i", 0.2826, 0.5546, 0.6517], ["N", "2i", 0.2832, 0.6762, 0.8903]], "relaxed_in": "r²SCAN+rVV10", "starting_structure": "a measured one from the Crystallography Open Database"}, "ground_state": {"method": "r²SCAN+rVV10", "program": "dft", "energy_above_hull_meV_per_atom": 398, "magnetic_order": "none"}, "notes_on_the_results": {"notes": ["Holes, whose edge lies at Γ: 2.20 mₑ at 2° from a, 6.51 at 2° from c and 560 normal to the ac plane, with a harmonic mean of 4.92. Their density-of-states mass, with all bands and valleys, is 6.53 mₑ. At the edge's own wavevector, the next band lies 0.56 eV lower. Among the states within 0.1 eV of the edge, that vertical distance falls to about 0.40 eV."], "on_the_method": {"known_error": "We have no test on crystals of molecules or on bands as narrow as its electrons' and holes', whose masses depend strongly on the functional, and whose real carriers often hop as small polarons."}}, "run_times": {"this_property": ["r²SCAN+rVV10 single point with band energies, 5 runs (38 atoms, 30 k-points): from 11 s (bands at 76 k-points) to 31 s (bands at 169 k-points) on 16 vCPUs (AMD EPYC), summing to 1.8 min.", "BoltzTraP2, band interpolation and Boltzmann transport (38 atoms, 4 bands, 501 irreducible k-points): 5 s on 4 vCPUs (Intel Xeon).", "Together these used 29 vCPU-minutes."]}}